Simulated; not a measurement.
{"material": "amorphous SiO₂/largely crystalline HfO₂ with an oxide layer of 75% Mo and 25% Ge", "family": "dipole layers between amorphous silica and largely crystalline hafnia", "design": {"dopant": "Ge", "codopant": "Mo", "share": 75}, "added_cations_1e14_per_cm2": {"Ge": 1.81, "Mo": 5.44}, "method": "Learned potentials made this structure. NEP89 quenched the two films, and PET-MAD relaxed them, and then, with every mass set to 25 u, melted the middle of the stack at 5000 K, held it at 3200 K for 4.5 ps, cooled it to 1400 K in 9 ps and then to 100 K, and relaxed it. r²SCAN at 500 eV (PAW, Γ point, dipole correction) then relaxed it for up to 12 steps, towards 0.12 eV/Å. Atoms tagged 0 stayed where the potentials put them, and those tagged 2 moved as one body. The undoped stacks' and crystalline oxides' values were calculated beforehand in the DFT code, with the same PAW files. A threshold shift is the vacuum step of a blank, which is the same stack with a layer of HfO₂, less this stack's.", "check_against_measurements": "This method missed its check: for six elements, differences between mean shifts were 0.32 V off, where 0.25 was allowed and predicting no change gives 0.44. That supports a large change's direction, and not its size. The other quantities are unchecked. No measured shift was compared for Ge. No measured shift was compared for Mo.", "limits": "There is no silicon channel, gate metal or fixed charge, and the layer was put at the interface by hand. The potentials have no explicit long-range electrostatics. PET-MAD's energies favour large dipoles more than r²SCAN's do, so it probably exaggerates differences between layers. The slab's free faces can set its gap. The melt's height is fixed by an assumed volume for each oxide, which the added thickness mostly repeats.", "note": "This is one small glass. Its step scatters from glass to glass by 0.6 to 1.2 V, depending on the layer, so only the mean of many is a prediction. A state's shares are as the DFT code divides it among the atoms, and another division would give other shares.", "zero_of_the_shifts": "The blank only adds HfO₂ to HfO₂, which should shift nothing, yet its vacuum step lies 0.26 ± 0.05 V from that of the stack with no layer, for an unknown cause. So the zero of these shifts is unsure by about that much, and those from the blank were mostly more negative than the measured ones. This layer's mean shift is negative from the blank and positive from the stack with no layer, so the calculation doesn't show which way it moves a threshold.", "threshold_shift_of_all_cells_V": {"mean": -0.179, "standard_error": 0.084, "cells": 123, "mean_from_the_stack_with_no_layer": 0.086}, "r2SCAN": {"vacuum_step_hafnia_less_silica_eV": -1.099, "slab_gap_eV": 2.193, "highest_filled_state_shares": {"Si": 0.0, "O": 0.95, "Hf": 0.05, "Mo": 0.0, "Ge": 0.0}, "lowest_empty_state_shares": {"Si": 0.01, "O": 0.38, "Hf": 0.01, "Mo": 0.58, "Ge": 0.02}, "threshold_shift_V": -0.595, "largest_force_left_eV_per_angstrom": 0.103, "dopants": {"Ge": {"effective_coordination_number": 3.94, "oxygen_bond_angstrom": 1.752, "share_of_its_oxygens_on_Si": 0.38, "share_of_its_oxygens_on_Hf": 0.25}, "Mo": {"effective_coordination_number": 4.47, "oxygen_bond_angstrom": 1.814, "share_of_its_oxygens_on_Si": 0.29, "share_of_its_oxygens_on_Hf": 0.39}}, "Si_O_Si_bridges": 41, "oxygens_on_one_Si": 14, "O_O_bonds": 0}, "structure_from_the_learned_potentials": {"cell_angstrom": [10.5, 10.5, 30.0], "elements": "Si O O O O O Si O O O O O Si Si O Si O O O Si O O O Si O Si Si Si O O Si Si O Si Si Si O O O Si Si O Si O O Si O O O O O Si O Si O O O O Si O Si O Si O O O O O O O O O O O O O O O Hf Hf O O O O O Hf Hf Hf Hf O O O O O O O Hf O Hf Hf O Hf O Hf Hf O O O O O Hf O O O O O O Hf O O O Hf O O Hf Hf O Hf O O Hf O Hf Hf O Hf O O O O O O Hf Hf O O O O Mo Mo O Ge O O Ge O Mo O O O O O O O Mo O Mo Mo O O O O O O", "tags": "110111110011111110000100100001110110001000001000001010101010001011100111111222121221212111212211212222212221112112122112121111122212212211122211111111111111111111111111111111", "positions_angstrom": [[9.97, 1.459, 11.643], [3.244, 2.611, 12.137], [5.498, 1.942, 7.613], [5.562, 8.565, 13.808], [7.532, 5.315, 11.52], [3.502, 7.92, 9.638], [2.448, 6.786, 9.232], [0.743, 6.63, 19.029], [8.62, 5.064, 6.514], [3.021, 6.167, 7.82], [10.055, 10.317, 11.71], [7.325, 9.692, 11.978], [4.957, 8.061, 10.305], [5.918, 5.385, 11.756], [3.406, 7.074, 13.992], [9.422, 1.596, 16.329], [6.413, 0.74, 14.015], [2.45, 4.68, 5.61], [6.457, 4.384, 7.842], [3.416, 8.642, 6.074], [3.221, 0.674, 7.253], [8.345, 5.791, 9.024], [1.993, 8.897, 6.87], [6.089, 3.212, 6.791], [5.369, 6.795, 15.784], [8.752, 9.887, 7.135], [2.376, 6.126, 6.305], [6.188, 8.374, 7.625], [5.011, 3.895, 5.787], [3.96, 1.934, 9.751], [1.099, 5.66, 11.685], [4.536, 2.484, 11.195], [9.232, 0.253, 5.836], [8.692, 5.948, 10.585], [1.806, 7.332, 14.081], [0.744, 7.982, 7.397], [3.233, 3.182, 7.606], [9.786, 8.64, 7.308], [1.027, 7.533, 8.928], [7.53, 5.58, 7.629], [8.826, 3.444, 6.415], [0.48, 1.343, 7.453], [0.002, 1.269, 5.894], [3.533, 9.895, 5.044], [5.364, 6.589, 10.826], [3.462, 3.5, 6.007], [7.404, 2.807, 5.943], [4.726, 8.61, 7.008], [8.807, 0.345, 8.455], [3.287, 2.171, 5.1], [5.62, 5.86, 13.293], [3.953, 1.818, 8.155], [5.492, 1.298, 11.708], [2.821, 0.724, 5.647], [2.17, 5.757, 10.453], [9.991, 2.781, 5.487], [5.281, 3.952, 11.277], [9.069, 2.975, 7.957], [5.01, 7.089, 14.215], [6.768, 6.92, 7.207], [9.789, 1.638, 8.514], [0.836, 6.633, 6.467], [1.922, 2.939, 12.961], [7.237, 9.408, 6.961], [4.772, 9.208, 11.403], [10.147, 1.881, 10.078], [0.708, 1.994, 12.5], [3.229, 7.18, 5.393], [1.272, 0.677, 5.133], [10.13, 5.369, 11.05], [8.302, 1.85, 17.433], [6.078, 8.526, 9.223], [1.225, 6.348, 15.253], [8.941, 5.363, 21.286], [8.997, 1.81, 21.21], [10.091, 5.364, 24.907], [2.034, 5.37, 24.946], [7.602, 3.622, 23.138], [2.449, 2.01, 19.627], [0.886, 0.115, 24.527], [9.102, 0.054, 19.279], [10.129, 3.614, 22.949], [2.035, 8.864, 24.946], [0.98, 5.394, 21.16], [4.836, 5.376, 24.888], [10.369, 0.124, 20.816], [3.467, 8.869, 23.412], [10.355, 3.622, 20.852], [1.292, 9.616, 16.344], [3.775, 8.978, 21.26], [4.838, 1.876, 24.89], [1.008, 1.867, 21.095], [10.128, 7.116, 22.95], [4.877, 7.121, 22.929], [3.76, 1.824, 21.24], [6.556, 0.215, 19.225], [8.719, 5.372, 23.434], [3.797, 0.059, 19.336], [8.719, 1.872, 23.434], [0.887, 7.117, 24.528], [7.604, 7.124, 23.138], [6.127, 0.124, 24.522], [4.836, 8.874, 24.886], [2.38, 5.313, 19.651], [0.888, 3.616, 24.529], [2.348, 0.116, 23.128], [4.876, 3.619, 22.933], [1.138, 8.72, 20.722], [8.605, 7.079, 19.413], [3.737, 5.395, 21.288], [6.129, 3.623, 24.521], [1.218, 3.624, 19.343], [6.264, 8.699, 20.708], [7.276, 5.374, 24.951], [3.718, 3.678, 19.446], [2.351, 3.619, 23.131], [10.092, 8.872, 24.906], [7.771, 9.02, 19.33], [0.141, 8.066, 16.93], [2.038, 1.866, 24.946], [1.387, 0.153, 19.33], [6.129, 7.124, 24.518], [6.271, 5.396, 21.058], [3.334, 7.276, 19.593], [5.023, 7.047, 20.779], [7.636, 5.229, 19.565], [8.81, 7.575, 10.815], [3.468, 1.869, 23.414], [7.279, 1.875, 24.956], [7.601, 0.126, 23.14], [5.162, 3.582, 20.819], [7.276, 8.875, 24.952], [3.467, 5.371, 23.414], [5.256, 0.145, 20.814], [2.348, 7.119, 23.127], [8.719, 8.875, 23.432], [9.086, 8.873, 21.252], [7.463, 3.343, 14.684], [1.449, 8.834, 14.544], [4.875, 0.122, 22.933], [10.096, 1.866, 24.902], [10.127, 0.112, 22.947], [10.168, 7.032, 20.78], [7.776, 1.895, 19.444], [1.505, 4.467, 12.682], [9.827, 3.142, 15.788], [3.07, 0.113, 15.965], [5.879, 6.452, 18.821], [3.198, 1.892, 15.916], [8.859, 8.938, 12.05], [8.934, 5.602, 14.611], [6.393, 6.91, 17.186], [8.562, 1.964, 12.313], [8.982, 3.688, 19.382], [7.804, 1.766, 13.895], [8.915, 0.923, 14.923], [2.607, 9.117, 19.602], [2.196, 2.706, 14.549], [1.141, 7.001, 12.613], [6.489, 3.531, 19.238], [4.812, 2.351, 15.822], [3.784, 0.199, 13.481], [2.596, 2.271, 17.512], [9.945, 5.23, 17.077], [8.521, 4.466, 15.749], [9.036, 8.323, 13.599], [0.787, 6.345, 17.109], [5.282, 10.257, 12.887], [2.457, 8.765, 17.849], [7.179, 8.415, 17.465], [7.423, 5.37, 17.037], [0.232, 0.726, 16.66], [2.35, 5.557, 17.513], [6.3, 1.864, 21.093]]}, "structure_after_r2SCAN": {"cell_angstrom": [10.5, 10.5, 30.0], "elements": "Si O O O O O Si O O O O O Si Si O Si O O O Si O O O Si O Si Si Si O O Si Si O Si Si Si O O O Si Si O Si O O Si O O O O O Si O Si O O O O Si O Si O Si O O O O O O O O O O O O O O O Hf Hf O O O O O Hf Hf Hf Hf O O O O O O O Hf O Hf Hf O Hf O Hf Hf O O O O O Hf O O O O O O Hf O O O Hf O O Hf Hf O Hf O O Hf O Hf Hf O Hf O O O O O O Hf Hf O O O O Mo Mo O Ge O O Ge O Mo O O O O O O O Mo O Mo Mo O O O O O O", "tags": "110111110011111110000100100001110110001000001000001010101010001011100111111222121221212111212211212222212221112112122112121111122212212211122211111111111111111111111111111111", "positions_angstrom": [[10.002, 1.319, 11.578], [3.263, 2.422, 12.106], [5.498, 1.942, 7.613], [5.615, 8.446, 13.873], [7.575, 5.085, 11.414], [3.508, 7.836, 9.696], [2.439, 6.742, 9.23], [0.999, 6.26, 18.824], [8.62, 5.064, 6.514], [3.021, 6.167, 7.82], [10.096, 10.177, 11.603], [7.399, 9.549, 12.074], [4.995, 7.911, 10.291], [5.974, 5.222, 11.664], [3.515, 6.882, 13.799], [9.614, 1.33, 16.068], [6.445, 0.605, 13.994], [2.45, 4.68, 5.61], [6.457, 4.384, 7.842], [3.416, 8.642, 6.074], [3.221, 0.674, 7.253], [8.379, 5.792, 8.996], [1.993, 8.897, 6.87], [6.089, 3.212, 6.791], [5.425, 6.534, 15.688], [8.752, 9.887, 7.135], [2.376, 6.126, 6.305], [6.188, 8.374, 7.625], [5.011, 3.895, 5.787], [3.97, 1.84, 9.74], [1.128, 5.498, 11.608], [4.568, 2.317, 11.19], [9.232, 0.253, 5.836], [8.728, 5.816, 10.56], [1.923, 7.149, 13.947], [0.744, 7.982, 7.397], [3.233, 3.182, 7.606], [9.786, 8.64, 7.308], [1.037, 7.524, 8.929], [7.53, 5.58, 7.629], [8.826, 3.444, 6.415], [0.48, 1.343, 7.453], [0.002, 1.269, 5.894], [3.533, 9.895, 5.044], [5.431, 6.407, 10.693], [3.462, 3.5, 6.007], [7.404, 2.807, 5.943], [4.726, 8.61, 7.008], [8.807, 0.345, 8.455], [3.287, 2.171, 5.1], [5.758, 5.763, 13.184], [3.953, 1.818, 8.155], [5.514, 1.108, 11.667], [2.821, 0.724, 5.647], [2.175, 5.624, 10.364], [9.991, 2.781, 5.487], [5.298, 3.789, 11.277], [9.069, 2.975, 7.957], [5.095, 6.924, 14.14], [6.768, 6.92, 7.207], [9.789, 1.638, 8.514], [0.836, 6.633, 6.467], [1.94, 2.776, 12.913], [7.237, 9.408, 6.961], [4.862, 8.984, 11.466], [10.212, 1.84, 10.056], [0.705, 1.846, 12.481], [3.229, 7.18, 5.393], [1.272, 0.677, 5.133], [10.164, 5.208, 10.971], [8.508, 1.558, 17.184], [6.074, 8.486, 9.224], [1.391, 6.098, 15.071], [9.241, 4.983, 21.036], [9.291, 1.429, 20.954], [10.405, 4.978, 24.656], [2.348, 4.984, 24.695], [7.916, 3.236, 22.887], [2.725, 1.615, 19.391], [1.2, -0.271, 24.276], [9.38, -0.314, 19.006], [10.442, 3.228, 22.699], [2.349, 8.478, 24.696], [1.279, 5.029, 20.926], [5.149, 4.99, 24.637], [10.652, -0.255, 20.541], [3.78, 8.483, 23.161], [10.64, 3.248, 20.608], [1.494, 9.344, 16.311], [4.065, 8.603, 21.005], [5.151, 1.49, 24.639], [1.3, 1.463, 20.837], [10.442, 6.73, 22.699], [5.19, 6.735, 22.679], [4.059, 1.442, 20.991], [6.83, -0.153, 18.979], [9.033, 4.986, 23.183], [4.057, -0.31, 19.093], [9.032, 1.486, 23.183], [1.2, 6.731, 24.278], [7.918, 6.738, 22.888], [6.441, -0.262, 24.271], [5.149, 8.488, 24.635], [2.663, 4.928, 19.408], [1.201, 3.23, 24.278], [2.662, -0.27, 22.878], [5.19, 3.233, 22.683], [1.418, 8.371, 20.481], [8.869, 6.707, 19.176], [4.044, 4.999, 21.033], [6.442, 3.237, 24.27], [1.495, 3.253, 19.125], [6.545, 8.334, 20.465], [7.589, 4.988, 24.7], [3.992, 3.291, 19.2], [2.664, 3.233, 22.881], [10.405, 8.486, 24.655], [8.046, 8.656, 19.092], [0.363, 7.755, 16.823], [2.351, 1.48, 24.695], [1.642, -0.24, 18.985], [6.442, 6.738, 24.268], [6.574, 5.021, 20.833], [3.607, 6.891, 19.388], [5.315, 6.67, 20.547], [7.917, 4.86, 19.332], [8.824, 7.412, 10.928], [3.781, 1.483, 23.164], [7.592, 1.489, 24.705], [7.914, -0.26, 22.889], [5.444, 3.217, 20.568], [7.589, 8.489, 24.701], [3.78, 4.985, 23.163], [5.537, -0.22, 20.561], [2.661, 6.733, 22.876], [9.032, 8.489, 23.182], [9.369, 8.506, 20.992], [7.583, 3.154, 14.51], [1.601, 8.627, 14.482], [5.189, -0.264, 22.682], [10.409, 1.48, 24.652], [10.44, -0.274, 22.696], [10.439, 6.66, 20.549], [8.04, 1.535, 19.202], [1.548, 4.306, 12.596], [9.994, 2.863, 15.492], [3.267, -0.178, 15.896], [6.122, 6.099, 18.617], [3.327, 1.604, 15.719], [8.943, 8.81, 12.111], [9.153, 5.354, 14.351], [6.578, 6.599, 16.988], [8.558, 1.789, 12.176], [9.26, 3.321, 19.146], [7.87, 1.563, 13.78], [9.036, 0.658, 14.686], [2.9, 8.722, 19.374], [2.24, 2.511, 14.481], [1.189, 6.858, 12.505], [6.761, 3.181, 18.987], [4.917, 2.131, 15.59], [3.814, 0.067, 13.457], [2.77, 2.011, 17.311], [10.136, 4.912, 16.866], [8.742, 4.234, 15.51], [9.194, 8.25, 13.668], [1.003, 6.018, 16.92], [5.326, 10.092, 12.904], [2.763, 8.332, 17.629], [7.417, 8.072, 17.238], [7.61, 5.085, 16.773], [0.432, 0.487, 16.397], [2.564, 5.208, 17.272], [6.591, 1.499, 20.837]]}, "run_times": ["melt and quench of 2 cells with the learned potential PET-MAD, 64 runs (174 atoms): 3,781 to 7,024 s each on 4 vCPUs (AMD EPYC, Intel Xeon).", "r²SCAN relaxation, 128 runs (174 atoms): 132 to 1,080 s each on 16 vCPUs (AMD EPYC, Intel Xeon).", "HSE06 single point, 3 runs (174 atoms): 662 to 1,084 s each on 16 vCPUs (AMD EPYC, Intel Xeon)."]}